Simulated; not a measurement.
{"material": "amorphous Nd₀.₆Ti₀.₄O₁.₇ on GaN", "family": "amorphous insulators on GaN and silicon carbide", "design": {"channel": "GaN", "host": "Nd", "guest": "Ti", "share": 0.4, "nitrogen": 0}, "what": "one cell of amorphous Nd₀.₆Ti₀.₄O₁.₇", "formula": "Nd22Ti15O63", "method": "Quenched from the melt with the learned potential PET-MAD, which also gave the vibrations, and relaxed with its cell in r²SCAN (our DFT code). The gap with vibrations is from one snapshot, so its difference from the gap at rest is noisy. A gap is at Γ. It passes over one filled level for every 20 anions, and up to as many empty ones that are spread over fewer than ten atoms. The optical permittivity is from r²SCAN in VASP.", "check_against_measurements": {"summary": "Barriers for holes were compared with 18 photoemission values from three groups, mostly of simple oxides on GaN. A change of insulator within one group's values was 0.63 eV off, against 1.03 eV for predicting no change, but among the metal oxides alone it was hardly better than predicting no change. Barriers for electrons failed the same check (1.6 eV off, no better than no change), and oxynitrides, the interface's own dipole and the other properties are unchecked.", "properties": {"barrier for holes": {"bar": "missed, with an error in a change of 0.63 eV, where 0.5 was allowed and predicting no change gives 1.03", "least_change_taken_as_resolved": "0.65 eV"}}, "failed": {"barrier for electrons": "an error in a change of 1.63 eV, against a bar of 0.50 and 1.60 for predicting no change"}}, "known_limit": "Against 12 measured cases on GaN and SiC, ten of this method's conduction edges were within about 0.8 eV, as often high as low. MgO's was about 3 eV too low, and that of an oxide of Al and Ti 1.5 eV too high. So a change in the barrier for electrons between insulators was no better than predicting none. Where our DFT code holds a lanthanide's 4f shell in the core, it uses pslibrary's PAW files with an added f projector. That projector was set by agreement with VASP, so a repeat in VASP isn't wholly independent.", "caveats": ["The learned potential treated Nd as La. DFT has Nd with its 4f shell in the core, so the edges leave out any 4f levels.", "By our own rule, a cell is partly crystallised if its cations' strongest Bragg peak is over half a perfect crystal's. Glassy ones have 0.15 to 0.4 of it, and some lie between.", "The hybrid's gaps of these glasses can miss those of real films by about 2 eV either way. Silica's is 9.9 eV against a measured 8.9 (Afanas'ev and Stesmans, 2000), and MgO's barriers on GaN are 2.3 eV for holes and 0.1 for electrons, against a measured 1.2 and 2.8 (Supardan and colleagues, 2019)."], "quench_ps": 13.8, "partly_crystallised": false, "density_g_cm3": 5.615, "optical_permittivity_zz": 4.241, "gap_ev": {"r2scan": 3.741, "hse06": 4.895, "dielectric_dependent_pbe0": 5.525, "dielectric_dependent_pbe0_with_vibrations": 5.09}, "cations": {"Nd": {"anions_around": 7.136, "median_bond_angstrom": 2.458}, "Ti": {"anions_around": 4.867, "median_bond_angstrom": 1.867}}, "largest_force_left_ev_angstrom": 0.068, "structure_from_learned_potential": {"lattice_angstrom": [[11.517, 0.0, 0.0], [0.0, 11.517, 0.0], [0.0, 0.0, 11.517]], "sites_fractional": [["O", 0.3254, 0.9815, 0.7956], ["Ti", 0.0182, 0.4421, 0.3843], ["O", 0.1994, 0.6981, 0.7255], ["O", 0.218, 0.4706, 0.8526], ["Nd", 0.9097, 0.3663, 0.6975], ["Ti", 0.2044, 0.9769, 0.1126], ["O", 0.7163, 0.3967, 0.6403], ["Nd", 0.6106, 0.9518, 0.5303], ["O", 0.3281, 0.2088, 0.4516], ["O", 0.1349, 0.022, 0.2462], ["Nd", 0.8381, 0.717, 0.9102], ["O", 0.5625, 0.6612, 0.7654], ["O", 0.1298, 0.0534, 0.5002], ["O", 0.4696, 0.8442, 0.6534], ["O", 0.8205, 0.5802, 0.738], ["Nd", 0.5162, 0.8753, 0.858], ["Nd", 0.7054, 0.0885, 0.9853], ["Nd", 0.3774, 0.4429, 0.2106], ["O", 0.5042, 0.3334, 0.5346], ["Nd", 0.9176, 0.6596, 0.5497], ["O", 0.2308, 0.3244, 0.1485], ["O", 0.4732, 0.7531, 0.4581], ["Ti", 0.4841, 0.6773, 0.3192], ["Nd", 0.8696, 0.956, 0.7095], ["O", 0.6612, 0.2149, 0.3881], ["O", 0.3496, 0.7411, 0.9271], ["O", 0.7079, 0.5713, 0.9826], ["O", 0.7544, 0.0754, 0.583], ["O", 0.2006, 0.5959, 0.1235], ["Ti", 0.3203, 0.6965, 0.0759], ["Ti", 0.6336, 0.2543, 0.2171], ["O", 0.6459, 0.7614, 0.2839], ["Nd", 0.0937, 0.4374, 0.0346], ["O", 0.057, 0.8199, 0.5397], ["O", 0.3485, 0.5915, 0.3492], ["O", 0.8974, 0.0521, 0.9097], ["O", 0.4164, 0.7598, 0.1924], ["O", 0.8928, 0.4522, 0.4842], ["O", 0.0689, 0.5979, 0.4125], ["Ti", 0.7114, 0.4071, 0.9639], ["Nd", 0.8431, 0.1218, 0.4045], ["Nd", 0.1762, 0.2093, 0.3095], ["Nd", 0.3288, 0.0134, 0.5869], ["O", 0.7581, 0.388, 0.2614], ["O", 0.7108, 0.9717, 0.3435], ["O", 0.9745, 0.2748, 0.3172], ["Ti", 0.7852, 0.8247, 0.3583], ["O", 0.0734, 0.0103, 0.7328], ["Nd", 0.2302, 0.677, 0.4986], ["Ti", 0.0898, 0.1409, 0.6567], ["O", 0.5812, 0.1289, 0.147], ["O", 0.9937, 0.477, 0.2238], ["O", 0.5655, 0.5432, 0.2927], ["O", 0.048, 0.2357, 0.8087], ["O", 0.4727, 0.0365, 0.3934], ["O", 0.0003, 0.241, 0.0631], ["O", 0.6184, 0.9146, 0.0316], ["Ti", 0.5, 0.6872, 0.612], ["Nd", 0.5931, 0.2482, 0.7232], ["O", 0.3864, 0.5796, 0.6232], ["O", 0.6045, 0.4429, 0.8287], ["O", 0.0551, 0.5098, 0.6568], ["Nd", 0.4183, 0.5305, 0.8564], ["O", 0.7146, 0.8885, 0.8029], ["O", 0.4895, 0.293, 0.2911], ["Ti", 0.4866, 0.1947, 0.4331], ["O", 0.9367, 0.9129, 0.3487], ["Nd", 0.5319, 0.9412, 0.209], ["Ti", 0.6738, 0.5395, 0.716], ["O", 0.1548, 0.3783, 0.4346], ["O", 0.7943, 0.1857, 0.1798], ["O", 0.1831, 0.8228, 0.0763], ["O", 0.7778, 0.8186, 0.5161], ["O", 0.7607, 0.2826, 0.8678], ["Ti", 0.1205, 0.5744, 0.7838], ["O", 0.8899, 0.7154, 0.1031], ["O", 0.1473, 0.0544, 0.9774], ["Nd", 0.0468, 0.7017, 0.2205], ["O", 0.3512, 0.0168, 0.0988], ["Ti", 0.082, 0.9173, 0.418], ["O", 0.9639, 0.2059, 0.5875], ["O", 0.4129, 0.5619, 0.0536], ["O", 0.408, 0.3199, 0.7784], ["O", 0.4967, 0.1146, 0.5973], ["O", 0.6166, 0.3495, 0.0757], ["Nd", 0.3128, 0.3596, 0.5963], ["Nd", 0.161, 0.8554, 0.8468], ["Ti", 0.8843, 0.3169, 0.1817], ["Nd", 0.6652, 0.4277, 0.444], ["O", 0.6332, 0.5997, 0.5661], ["Nd", 0.3404, 0.1537, 0.8893], ["O", 0.8613, 0.681, 0.3433], ["O", 0.97, 0.8012, 0.7896], ["O", 0.1884, 0.8195, 0.3569], ["O", 0.8543, 0.4136, 0.0509], ["O", 0.2427, 0.1824, 0.6752], ["Nd", 0.7491, 0.5892, 0.1825], ["O", 0.0213, 0.5872, 0.9049], ["Ti", 0.0164, 0.1458, 0.9383], ["O", 0.5345, 0.1036, 0.8684]]}, "structure_after_r2scan": {"lattice_angstrom": [[11.821, 0.113, -0.248], [0.113, 11.055, 0.21], [-0.248, 0.21, 11.097]], "sites_fractional": [["O", 0.3317, 0.9557, 0.7785], ["Ti", 0.0064, 0.4432, 0.4019], ["O", 0.1895, 0.6933, 0.7162], ["O", 0.2213, 0.4642, 0.8616], ["Nd", 0.8992, 0.3561, 0.7001], ["Ti", 0.2251, 0.9689, 0.1012], ["O", 0.7091, 0.4029, 0.6316], ["Nd", 0.6222, 0.9621, 0.5217], ["O", 0.3348, 0.2537, 0.4014], ["O", 0.1821, 0.0187, 0.2458], ["Nd", 0.8521, 0.7112, 0.9041], ["O", 0.5426, 0.658, 0.7739], ["O", 0.156, 0.0525, 0.48], ["O", 0.5085, 0.857, 0.6497], ["O", 0.8023, 0.5915, 0.7301], ["Nd", 0.5148, 0.8567, 0.8629], ["Nd", 0.7183, 0.0312, 0.991], ["Nd", 0.3692, 0.4388, 0.2288], ["O", 0.5134, 0.3412, 0.5225], ["Nd", 0.9195, 0.677, 0.5729], ["O", 0.2427, 0.3124, 0.1435], ["O", 0.3664, 0.7706, 0.5], ["Ti", 0.454, 0.6857, 0.3485], ["Nd", 0.8765, 0.9793, 0.7231], ["O", 0.6704, 0.2252, 0.3848], ["O", 0.3462, 0.7321, 0.9167], ["O", 0.7203, 0.5711, 0.9769], ["O", 0.7418, 0.1013, 0.6098], ["O", 0.2135, 0.5781, 0.1259], ["Ti", 0.321, 0.6836, 0.0721], ["Ti", 0.6459, 0.2415, 0.1992], ["O", 0.5556, 0.8016, 0.3789], ["Nd", 0.1021, 0.4123, 0.0284], ["O", 0.0733, 0.8231, 0.5228], ["O", 0.3459, 0.5607, 0.3897], ["O", 0.9077, 0.0491, 0.9267], ["O", 0.3941, 0.7589, 0.2043], ["O", 0.8806, 0.4504, 0.4953], ["O", 0.0294, 0.6091, 0.4036], ["Ti", 0.727, 0.4009, 0.954], ["Nd", 0.8425, 0.1369, 0.4141], ["Nd", 0.1565, 0.2171, 0.2965], ["Nd", 0.3495, 0.9854, 0.5713], ["O", 0.7694, 0.4314, 0.2426], ["O", 0.7137, 0.9677, 0.3243], ["O", 0.9669, 0.277, 0.3415], ["Ti", 0.8213, 0.8567, 0.3636], ["O", 0.0787, 0.0105, 0.7272], ["Nd", 0.2062, 0.6504, 0.5017], ["Ti", 0.1082, 0.1252, 0.6205], ["O", 0.5965, 0.1088, 0.134], ["O", 0.0143, 0.4606, 0.2205], ["O", 0.5522, 0.5722, 0.2923], ["O", 0.0369, 0.2749, 0.8614], ["O", 0.4754, 0.0457, 0.3838], ["O", 0.0248, 0.2204, 0.1082], ["O", 0.6217, 0.8467, 0.064], ["Ti", 0.4698, 0.6891, 0.6178], ["Nd", 0.6026, 0.2382, 0.7167], ["O", 0.3689, 0.563, 0.6481], ["O", 0.6066, 0.4363, 0.8249], ["O", 0.0299, 0.5137, 0.6777], ["Nd", 0.4197, 0.5095, 0.8608], ["O", 0.7377, 0.8876, 0.8412], ["O", 0.5105, 0.3013, 0.2656], ["Ti", 0.4871, 0.2121, 0.4163], ["O", 0.9525, 0.9456, 0.3297], ["Nd", 0.5152, 0.9384, 0.2125], ["Ti", 0.6602, 0.541, 0.7076], ["O", 0.1436, 0.3939, 0.4685], ["O", 0.8032, 0.195, 0.1925], ["O", 0.18, 0.8183, 0.0578], ["O", 0.8198, 0.8723, 0.5282], ["O", 0.7695, 0.2761, 0.8504], ["Ti", 0.119, 0.5739, 0.7956], ["O", 0.8742, 0.7371, 0.1094], ["O", 0.1638, 0.0595, 0.9679], ["Nd", 0.0477, 0.6763, 0.1913], ["O", 0.3687, 0.9932, 0.0627], ["Ti", 0.0993, 0.9107, 0.3893], ["O", 0.9645, 0.1896, 0.5946], ["O", 0.4242, 0.5557, 0.0639], ["O", 0.4176, 0.3097, 0.7813], ["O", 0.4887, 0.1187, 0.5888], ["O", 0.6315, 0.339, 0.0575], ["Nd", 0.329, 0.3597, 0.5858], ["Nd", 0.1681, 0.8512, 0.8381], ["Ti", 0.8854, 0.3421, 0.1854], ["Nd", 0.6701, 0.4435, 0.4259], ["O", 0.5892, 0.6063, 0.5556], ["Nd", 0.3537, 0.1354, 0.8722], ["O", 0.7999, 0.6981, 0.3539], ["O", 0.9626, 0.7896, 0.7526], ["O", 0.1659, 0.7864, 0.3201], ["O", 0.8798, 0.3982, 0.0265], ["O", 0.2437, 0.1827, 0.671], ["Nd", 0.6991, 0.6538, 0.1609], ["O", 0.0429, 0.6121, 0.9315], ["Ti", 0.0228, 0.1487, 0.9642], ["O", 0.5497, 0.072, 0.8687]]}, "run_times": ["r²SCAN and HSE06 on the channel's crystal in our DFT code (4 atoms): 11 s on 16 vCPUs (Intel Xeon).", "melt, quench and vibrations of the glass with PET-MAD, 6 runs (100 atoms): 1,339 to 1,452 s each on 4 vCPUs (AMD EPYC).", "r²SCAN relaxation of the glass in our DFT code, 6 runs (100 atoms): 347 to 812 s each on 16 vCPUs (AMD EPYC, Intel Xeon).", "levels of the glass in our DFT code, once with HSE06 and twice with dielectric-dependent PBE0, 6 runs (100 atoms): 278 to 523 s each on 16 vCPUs (AMD EPYC, Intel Xeon).", "melt and quench of the insulator on the channel with PET-MAD, 10 runs (285 atoms): 710 to 1,523 s each on 16 vCPUs (AMD EPYC, Intel Xeon).", "r²SCAN relaxation of the stack in our DFT code, 10 runs (375 atoms): 509 to 1,657 s each on 16 vCPUs (AMD EPYC, Intel Xeon)."]}